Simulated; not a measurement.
{"formula": "SrZnSi", "space_group": "P6_3/mmc", "property": "band gap", "method": {"name": "HSE06, without phonons or spin–orbit coupling", "program": "dft", "known_error": "In our tests HSE06 closed several narrow gaps, of up to 0.3 eV, and an optical one of 0.75 eV. A zero can also be false where the real crystal has a lower symmetry."}, "notes": ["The remaining notes are on the crystal's structure and ground state.", "A crystal with this formula and space group has been made, but this one began from another, predicted structure, and needn't have the same arrangement of atoms."], "structure": {"cell": {"a": 4.248, "c": 18.353}, "sites": [["Sr", "2a", 0, 0, 0], ["Sr", "2b", 0, 0, 0.25], ["Zn", "4f", "1/3", "2/3", 0.125], ["Si", "4f", "1/3", "2/3", 0.6241]], "relaxed_in": "r²SCAN", "starting_structure": "a calculated one from the Alexandria database"}, "values": {"band_gap_eV": 0.0}, "ground_state": {"method": "r²SCAN", "program": "dft", "energy_above_hull_meV_per_atom": 13, "band_gap_eV": 0.0, "magnetic_order": "none"}, "notes_on_the_results": {"notes": ["The remaining notes are on the crystal's structure and ground state.", "The crystal lies 13 meV per atom above another structure of this formula, one from the Materials Project in space group P6_3/mmc too but with its atoms arranged differently."]}, "run_times": {"this_property": ["HSE06 single point with band energies (12 atoms, 98 k-points, bands at 4 k-points): 33 s on 16 vCPUs (AMD EPYC)."]}}